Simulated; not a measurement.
{"formula": "Pd2HfIn", "space_group": "Fm-3m", "property": "phonon-limited electrical resistivity", "method": {"name": "Harmonic phonons and their coupling to the electrons by linear response in r²SCAN, without spin–orbit coupling, and then the Boltzmann equation, whose result our own script scales to the converged plasma energy", "program": "dft", "known_error": "In our tests it gave 0.35 to 1.6 times the measured resistivities of 37 compounds, and typically 0.85 times."}, "notes": ["The mesh of phonons stands for a supercell 19 Å wide. The electrons' smearing of 0.4 eV, with which the phonons were calculated, can hide a weak charge-density wave. For the sums over the Fermi surface, the phonons and their coupling were interpolated onto a much denser mesh.", "In our tests on 20 superconductors, λ in r²SCAN was typically 1.5 times the value inferred from experiment."], "caution": "Some of these results are doubtful; see the notes after them.", "values": {"resistivity_300K_microohm_cm": 56, "resistivity_rise_300K_percent_per_K": 0.34, "resistivity_77K_microohm_cm": 13, "resistivity_of_8nm_wire_along_best_of_three_axes_300K_microohm_cm": 66, "current_weighted_mean_free_path_300K_nm": 2.6, "drude_lifetime_300K_fs": 4.2, "electronic_thermal_conductivity_by_wiedemann_franz_300K_W_per_m_K": 13, "plasma_energy_eV": 4.6, "root_mean_square_fermi_speed_1e6_m_per_s": 0.51, "states_of_both_spins_at_fermi_level_per_eV_per_atom": 0.55, "electron_phonon_coupling_lambda": 0.85, "transport_electron_phonon_coupling": 1.04, "phonon_energy_below_which_half_of_the_transport_coupling_lies_meV": 6.5, "phonon_energy_below_which_half_of_the_resistivity_at_77K_lies_meV": 6.1}, "measured": ["Measured: electron–phonon coupling constant 0.58 (polycrystal, by McMillan's formula, inverted McMillan formula from Tc and the Debye temperature)."], "structure": {"cell": {"a": 6.546}, "sites": [["Pd", "8c", 0.25, 0.25, 0.25], ["Hf", "4a", 0, 0, 0], ["In", "4b", 0.5, 0.5, 0.5]], "relaxed_in": "r²SCAN", "starting_structure": "a calculated one from the Materials Cloud three-dimensional crystals database, as copied in the data set Massive Atomic Diversity"}, "ground_state": {"method": "r²SCAN", "program": "dft", "energy_above_hull_meV_per_atom": 0, "magnetic_order": "none"}, "notes_on_the_results": {"notes": ["In μΩ cm, the resistivity is 1207 times the transport coupling, λ_tr, over the square of the plasma energy in eV, times 0.99 for how fully 300 K excites the phonons, and times 0.94 for the rest: the current favours the states that scatter least, and the bands change within kT of the Fermi level. The rise with temperature and the value at 77 K are by Ziman's formula, which at 77 K lay 10 to 80% above the full Boltzmann equation in our tests.", "The mean free path is so short that a real crystal's resistivity would begin to saturate, below the value given. The wire is a square one along an edge of the cubic cell, whose walls scatter every electron diffusely. Wires in other directions may differ: in our two tests on cubic metals, they gave up to 7% more in NiAl, and about twice as much in ReO₃.", "The mean free path isn't scaled to the converged plasma energy, and its convergence with the mesh for the Fermi surface wasn't checked. With an eighth of the points on the mesh for the Fermi surface, the resistivity comes out 3% lower, and the wire's differs by 7%. The full mesh's density of states is within 3% of the converged one. There were 2 runs, in which the phonons' mesh, the k-points and the Fermi surface's mesh stood for supercells of the following widths. At 14, 42 and 102 Å, the softest phonons depended much on their interpolation, and λ was 0.84. The run at 19, 37 and 111 Å gave this result."]}, "run_times": {"this_property": ["r²SCAN single point (4 atoms, 5×5×5 k-mesh): 4 s on 4 vCPUs (AMD EPYC).", "r²SCAN relaxation, 2 runs (4 atoms): 7 s (8×8×8 k-mesh, 2 steps) and 15 s (14×14×14 k-mesh, 4 steps) on 4 vCPUs (AMD EPYC).", "r²SCAN DFPT electron–phonon coupling with its ground state, Boltzmann resistivity and Eliashberg equations, 2 runs (4 atoms): 15 min (9×9×9 k-mesh, 3×3×3 q-mesh, 22×22×22 fine k- and q-mesh) and 35 min (8×8×8 k-mesh, 4×4×4 q-mesh, 24×24×24 fine k- and q-mesh) on 16 vCPUs (AMD EPYC).", "Together these used 13 vCPU-hours."]}}